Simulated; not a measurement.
{"defect": "C in place of Si", "place": "1.4 Å into the amorphous SiO₂ from interface 2, Si(001) under SiO₂", "stack": "SiO₂ on Si(001) (model 3)", "series": ["an impurity on one Si site of amorphous SiO₂ (at atom Si120) in a stack of SiO₂ on Si(001) (model 3), by its element"], "model": "The clean cell has 208 atoms and is 10.9 × 10.9 Å in the plane. It repeats 18 Å of Si and 12 Å of amorphous SiO₂, with no vacuum. In the plane the Si has r²SCAN's lattice constant (a = 5.444 Å). The film is one small, fully bonded network of about 2.2 g/cm³, which stands in for the glass. The channel's atoms with one, two and three bonds to O number 2, 5 and 2 at interface 1, and 2, 5 and 0 at interface 2. The cell is one of 48 networks that were annealed by switching bonds under a model of springs, with six H atoms on chosen sorts of site. The learned potential PET-MAD relaxed the lowest, and r²SCAN chose among eight for a low energy, a clean gap, a small field in the channel and a usual density. The cell was aged until 47 anneals and pushes with PET-MAD proposed nothing that r²SCAN put 0.01 eV lower. r²SCAN then relaxed its atoms and its period. A real interface has many local structures, and this is only one. The disorder of so small a cell leaves a built-in field of about 0.5 V/nm in the film, in HSE06, which shifts its levels with depth.", "method": "Plane-wave PAW DFT in our DFT code, with waves that fade out about a cutoff of 510 eV and end at 561, the one k-point (¼, ¼, ¼) and 0.01 eV of Gaussian smearing. The meta-GGA r²SCAN and the screened hybrid HSE06 each relaxed all the atoms, at a fixed lattice. The learned potential PET-MAD, which knows no charge, relaxed 48 starts near this site and proposed 23 forms. Rough neutral single points, and then the relaxed states' orbitals, suggested which charges could be stable with the Fermi level between about -1.6 and 2.7 eV on HSE06's scale below. No charge past ±4 was tried, nor past ±2 in a cell that differs from the clean one only by an O atom or an added H. r²SCAN relaxed the likeliest forms, and some that were built by rule, with the charge +4, +2, 0, −1, −2 or −3. In each charge that it held, it also relaxed any new form among the lowest two that another learned potential found from those forms and 32 or more distortions. That search had two rounds, whose starts and forms are counted together, repeats included. The second had more and other distortions, and handed up to twice as many forms to r²SCAN. HSE06 relaxed the lowest of them and further starts, with the charge 0, −1 or −2. Each charge's lowest state was then solved again, in every functional, with a free spin and a search for lower electronic states. A charge counts only if it stays at the defect. Its periodic images are removed by this study's own solution of Komsa and Pasquarello's model, with a Gaussian charge and a fitted dipole between layers of calculated permittivity, lined up at the far atoms. As a check, HSE06 relaxed each state again in a cell of twice the area, without that search. A layer's band edges are calculated apart, in the same functional on a k-mesh, and lined up by the potential at its inner atoms. They are the bulk material's, and lack a thin layer's confinement, though a monolayer's are those of the lone sheet. A crystal's have r²SCAN's shift from spin–orbit coupling, which nothing else has, and a glass's lie in the tails of its bands. No energy has vibrations or temperature.", "known_errors": "Against 10 measured levels of dangling bonds at Si and SiC under SiO₂, HSE06 was 0.58 eV off on average (28% of the gap). That failed our check, as it did no better between like cases than predicting no change. On Si its +1/0 levels were on average 0.31 eV too low (28%), and its 0/−1 levels 0.13 eV too high (12%). On SiC those of a C adatom over a second-layer C, which may not be the measured centre, were 2.01 eV too high (62%). Against 46 measured levels of main-group defects in bulk crystals, placed in the middle of such stacks' channels, HSE06 gave a value for 43, and was 0.13 eV off on average (7% of the gap). That missed our marks, but beat predicting no change between like cases. Against 24 measured levels of transition metals placed likewise, HSE06 was 0.18 eV off on average (13% of the gap). That passed our check. Against 9 measured levels in insulators, which are less surely assigned, HSE06 gave a value for 7, and was 0.54 eV off on average (8% of the insulator's calculated gap), mostly too low. That missed our marks, but beat predicting no change between like cases. Against 36 measured valence offsets at insulators, HSE06 was 0.73 eV off on average (36% of their size), mostly too low. That missed our marks, but beat predicting no change between like cases. HSE06's isotropic hyperfine couplings were a median of 22% from 9 measured ones. That missed our marks, but beat predicting no change between like cases. This stack's HSE06 barrier for holes from Si into amorphous SiO₂, as a mean over its interfaces, is 0.69 eV (15%) under the median of 4 laboratories' measurements. This stack's HSE06 barrier for electrons from the valence edge of Si into amorphous SiO₂, as a mean over its interfaces, is 0.55 eV (13%) under the median of 2 laboratories' measurements. A 4×4 k-mesh moved r²SCAN's formation energies of seven defects by up to 0.03 eV (about 1%) in a stack on Si that is 12 Å wide, and a Si vacancy's by 0.18 eV (about 5%) in one of 11 Å. The search for forms had one round unless the method says two, and it can miss a lower one, above all in a glass. After one round, a harder search put some charge over 0.1 eV lower in r²SCAN in 18 of 70 random defects, by 0.55 eV on average (19% of those formation energies) and up to 1.3. After two, a third round did so in 8 of 50 others, by 0.47 eV on average (23% of those formation energies) and up to 1.0. A state with fewer than two unpaired electrons had our DFT code's light search for lower electronic states, and its standard one lowered none of 180 such states. In 139 defects, VASP's r²SCAN levels on the same structures differed by 0.02 eV on average (0.8% of the first layer's HSE06 gap).", "notes": ["The defect may have further levels in its own layer's wider gap, since a charge whose orbital lies in the bands of Si can't be kept on it here.", "At a level outside the gap of Si, one of the two charges would in time give its carrier to those bands. It stays at the defect here, since this thin cell's gap is wider or its own atoms hold it."], "conventions": "Edges, levels and orbitals count from each functional's own valence edge of Si, where that layer comes nearest to the defect. A formation energy has the Fermi level there, and exchanges atoms with graphite and Si. A solid element has its r²SCAN structure, a dense k-mesh, and no spin unless it's Cr, Mn, Fe, Co or Ni. Atoms keep their numbers in the clean stack. The near atoms' places count from the defect's centre, with z across the layers. Each is at its periodic image nearest that, so a bond may cross the cell's edge. An IAO charge is an atom's charge in our DFT code's intrinsic atomic orbitals. A distortion includes any shift of whole layers against each other, which so small a cell can exaggerate.", "the_site_in_the_clean_stack_in_HSE06": {"atoms": [{"atom": "Si120", "bonds_angstrom": ["O 1.610", "O 1.619", "O 1.620", "O 1.626"], "bond_angles_degrees": [105.9, 108.1, 110.3, 110.3, 111.0, 111.3], "iao_charge": 1.83}]}, "band_edges_eV": {"HSE06": {"Si": {"valence": 0.0, "conduction": 1.13}, "amorphous SiO₂": {"valence": -4.06, "conduction": 3.42}}, "HISS": {"Si": {"valence": 0.0, "conduction": 1.41}, "amorphous SiO₂": {"valence": -4.55, "conduction": 3.99}}, "TASK": {"Si": {"valence": 0.0, "conduction": 1.0}, "amorphous SiO₂": {"valence": -3.82, "conduction": 4.68}}, "r²SCAN": {"Si": {"valence": 0.0, "conduction": 0.76}, "amorphous SiO₂": {"valence": -3.46, "conduction": 2.9}}, "G₀W₀ from HSE06, in the bulk crystal, on HSE06's scale, with no like correction to the defect's levels": {"known_error": "G₀W₀'s edges aren't shown to be better than the hybrids'. It has no vertex terms or vibrations, its gap of Si is 1.41 eV, or 26% over the 1.12 measured at room temperature, and a start from r²SCAN made seven crystals' gaps 6 to 15% narrower.", "Si": {"valence": -0.55, "conduction": 0.86}}}, "lowest held charges as the Fermi level rises through the gap of Si": {"HSE06": ["0"], "HISS": ["0"], "TASK": ["0"], "r²SCAN": ["0"]}, "charge_transition_levels": [{"charges": "0/−1", "eV": {"HSE06": 2.67, "HISS": 3.01, "TASK": 2.21, "r²SCAN": 2.01}, "against Si": {"over the conduction edge": ["HSE06", "HISS", "TASK", "r²SCAN"]}, "in_HSE06": {"both_charges_can_be_the_lowest": true, "mass_weighted_distortion_angstrom_root_u": 14.5, "note": "The two charges differ in their bonds, so the distortion and any relaxation energy include that rebonding, which may have a barrier.", "from the edges of Si, eV": {"over_valence": 2.67, "under_conduction": -1.54}, "from the edges of amorphous SiO₂, eV": {"over_valence": 6.73, "under_conduction": 0.75}, "at the fixed atoms of charge −1": {"vertical_level_eV": 0.22, "relaxation_energy_eV": 2.45}, "eV in a cell of twice the area": 2.8}}], "charge_states": [{"charge": "0", "formation_energy_eV": {"HSE06": 7.41, "HISS": 7.88, "r²SCAN": 7.66}, "in_HSE06": {"net_spin_moment_mu_B": 0, "atoms": [{"atom": "C209", "bonds_angstrom": {"O155": 1.38, "O202": 1.395, "O161": 1.396, "O170": 1.398}, "bond_angles_degrees": [107.2, 108.7, 108.8, 109.8, 110.3, 112.0], "iao_charge": 0.81}], "new_bonds_angstrom": {"O155–C209": 1.38, "O161–C209": 1.4, "O170–C209": 1.4, "O202–C209": 1.4}, "largest_move_of_a_host_atom_angstrom": {"within 5 Å": 0.33, "beyond": 0.27}, "included_correction_for_periodic_images_eV": 0.0, "near_atoms_angstrom": {"C209": [0.0, 0.0, 0.0], "O155": [0.89, 0.51, 0.93], "O202": [-0.59, 1.04, -0.72], "O161": [-1.0, -0.76, 0.6], "O170": [0.73, -0.82, -0.86], "Si133": [-1.39, 2.45, -0.52], "Si140": [0.71, -1.43, -2.41], "Si4": [-1.59, -1.53, 1.96], "Si5": [1.55, 1.44, 2.13], "O187": [-1.66, 2.83, 1.03], "O143": [-0.7, -2.22, -2.61], "O163": [1.01, -0.16, -3.38], "O178": [-2.81, 2.31, -1.29], "O181": [-0.58, 3.74, -1.11], "O184": [2.62, 2.6, 1.6], "O185": [3.8, -1.36, 0.58], "O205": [-2.72, -2.68, 1.53]}}, "change of HSE06's formation energy in a cell of twice the area, eV": 0.02, "higher_forms_without_the_electronic_search": {"r²SCAN": [{"eV_higher": 0.23, "net_spin_moment_mu_B": 0, "new_bonds_angstrom": {"Si133–O155": 1.68, "O161–C209": 1.33, "O170–C209": 1.35, "O202–C209": 1.2}, "broken_bonds_angstrom": {"Si133–O202": 3.15}}, {"eV_higher": 0.58, "net_spin_moment_mu_B": 0, "new_bonds_angstrom": {"Si133–O155": 1.76, "O161–C209": 1.29, "O170–C209": 1.32, "O202–C209": 1.25}}, {"eV_higher": 0.71, "net_spin_moment_mu_B": 0, "new_bonds_angstrom": {"Si4–C209": 2.02, "Si15–O161": 1.64, "Si133–O155": 1.69, "O170–C209": 1.39, "O202–C209": 1.21}, "broken_bonds_angstrom": {"Si4–Si15": 3.12, "Si133–O202": 3.12}}, {"eV_higher": 0.91, "net_spin_moment_mu_B": 0, "new_bonds_angstrom": {"Si15–O161": 1.64, "O155–C209": 1.41, "O170–C209": 1.42, "O202–C209": 1.4}, "broken_bonds_angstrom": {"Si4–Si15": 3.13}}]}}, {"charge": "−1", "formation_energy_eV": {"HSE06": 10.08, "HISS": 10.89, "r²SCAN": 9.67}, "in_HSE06": {"net_spin_moment_mu_B": 1, "atoms": [{"atom": "C209", "bonds_angstrom": {"O202": 1.332, "O170": 1.399, "Si4": 1.913}, "bond_angles_degrees": [116.2, 120.5, 123.3], "iao_charge": 0.08}, {"atom": "Si4", "bonds_angstrom": {"O161": 1.608, "O205": 1.666, "C209": 1.913, "Si10": 2.436}, "bond_angles_degrees": [100.7, 101.8, 104.5, 105.3, 119.9, 122.7], "iao_charge": 1.23, "iao_charge_in_the_clean_stack": 1.08}, {"atom": "Si15", "bonds_angstrom": {"O161": 1.629, "Si7": 2.317, "Si23": 2.334, "Si20": 2.372}, "bond_angles_degrees": [94.3, 99.6, 109.0, 112.5, 113.1, 126.1], "iao_charge": 0.56, "iao_charge_in_the_clean_stack": -0.1}], "new_bonds_angstrom": {"Si4–C209": 1.91, "Si15–O161": 1.63, "Si133–O155": 1.83, "O170–C209": 1.4, "O202–C209": 1.33}, "broken_bonds_angstrom": {"Si4–Si15": 3.14}, "largest_move_of_a_host_atom_angstrom": {"within 5 Å": 1.94, "beyond": 0.4}, "hirshfeld_spins": {"C209": 0.52, "O202": 0.14, "Si4": 0.11, "O170": 0.1}, "hyperfine_couplings_MHz": [{"atom": "C209", "isotope": "C-13", "isotropic": 94.1, "principal_values": [24.2, 24.7, 233.3]}, {"atom": "Si133", "isotope": "Si-29", "isotropic": -86.8, "principal_values": [-94.4, -83.0, -82.9]}, {"atom": "O202", "isotope": "O-17", "isotropic": -37.1, "principal_values": [-78.3, -17.2, -15.6]}, {"atom": "O170", "isotope": "O-17", "isotropic": -18.1, "principal_values": [-46.4, -4.9, -2.9]}], "localised_orbitals": [{"eV": 0.72, "spin": "up", "filling": 1.0, "share_on_the_near_atoms": 0.96, "largest_shares": {"C209": 0.49, "O202": 0.16, "O170": 0.12, "Si4": 0.08}}], "included_correction_for_periodic_images_eV": 0.11, "near_atoms_angstrom": {"C209": [-0.86, -0.59, -0.11], "O170": [0.17, -1.22, -0.81], "O202": [-1.3, 0.56, -0.61], "O155": [0.4, 1.8, 0.63], "Si133": [-1.18, 2.23, -0.19], "Si4": [-1.7, -1.35, 1.43], "Si140": [0.54, -1.61, -2.39], "Si5": [1.35, 1.88, 1.92], "O161": [-0.45, -2.05, 2.17], "O163": [0.99, -0.25, -3.17], "O187": [-1.84, 2.89, 1.21], "O181": [-0.51, 3.55, -1.0], "O178": [-2.7, 2.37, -1.07], "O143": [-0.78, -2.45, -2.87], "O205": [-2.86, -2.54, 1.34], "Si10": [-2.67, 0.1, 3.13], "O185": [3.82, -1.46, 0.53], "O184": [2.68, 2.82, 1.61], "Si15": [0.21, -2.82, 3.45], "Si7": [2.01, -3.64, 2.25], "Si23": [1.32, -1.27, 4.79], "Si20": [-1.37, -4.11, 4.67]}}, "change of HSE06's formation energy in a cell of twice the area, eV": 0.15}], "to_add_to_HSE06's_formation_energies_eV": {"with Si from amorphous SiO₂ that is in equilibrium with the element O": -8.58}, "charges_tried_and_not_held": {"HSE06": {"−2": "an electron lay in the stack's own empty states, wholly or in part"}, "r²SCAN": {"+4": "a hole lay in the stack's own filled states, wholly or in part", "+2": "the charge or a change of bonds went elsewhere in the stack", "−2": "an electron lay in the stack's own empty states, wholly or in part", "−3": "an electron lay in the stack's own empty states, wholly or in part"}}, "agreement_of_the_functionals": {"formation_energies_of_one_sign": "2 of 2"}, "run_times": ["r²SCAN relaxation in our DFT code (208 atoms): 37 s on 16 vCPUs (AMD EPYC).", "search of the defect's forms with the learned potential PET-MAD, 2 runs (208 atoms): 289 to 401 s each on 16 vCPUs (AMD EPYC).", "r²SCAN single point with a search for lower states in our DFT code (208 atoms): 67 s on 16 vCPUs (AMD EPYC).", "r²SCAN rough single points on the proposed forms in our DFT code, 7 runs (208 atoms): 21 to 109 s each on 16 vCPUs (AMD EPYC 9755, Intel Xeon).", "r²SCAN relaxation in our DFT code, 25 runs (208 atoms): 10 to 24 s each on one H100.", "relaxations with a learned potential, and not DFT, 4 runs (208 atoms): 7 to 15 s each on one shared H100.", "r²SCAN single point with a search for lower states in our DFT code, 3 runs (208 atoms): 10 to 20 s each on one H100.", "HSE06 relaxation in our DFT code, 2 runs (208 to 416 atoms): 17 to 32 s each on one H200.", "HSE06 single point with a search for lower states in our DFT code (208 atoms): 27 s on one H200.", "HSE06 relaxation in our DFT code, 5 runs (208 to 416 atoms): 13 to 52 s each on one H100.", "HSE06 single point with a search for lower states in our DFT code, 3 runs (208 atoms): 27 to 42 s each on one H100.", "HISS single point with a search for lower states in our DFT code, 2 runs (208 atoms): 41 to 42 s each on one H100.", "HISS single point with a search for lower states in our DFT code (208 atoms): 50 s on one H200.", "TASK single point with a search for lower states in our DFT code, 2 runs (208 atoms): 10 to 12 s each on one H100.", "TASK single point with a search for lower states in our DFT code (208 atoms): 72 s on 16 vCPUs (AMD EPYC)."]}